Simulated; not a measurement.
{"formula": "CuP2O6", "space_group": "C2/c", "property": "a calculation that gave no result", "of": {"calculation": "magnetocrystalline anisotropy", "settings": {"functional": "r2SCAN", "self-consistent": false}}, "method": {"name": "magnetocrystalline anisotropy, for the crystal as relaxed in r²SCAN+U (U = 3 eV on Cu)", "program": "dft"}, "notes": ["The remaining notes are on the crystal's structure and ground state.", "A crystal with this formula and space group has been made, but this one began from another, predicted structure, and needn't have the same arrangement of atoms.", "In our tests on ten oxides and oxychlorides of divalent Cu, the gap in r²SCAN with a U missed measured ones by 0.4 eV on average, and was from 1.0 too narrow to 0.4 too wide.", "r²SCAN+U can choose the wrong magnetic order, or give one to a crystal that really has none."], "structure": {"cell": {"a": 9.913, "b": 8.856, "c": 4.957, "beta": 110.64}, "sites": [["Cu", "4e", 0, 0.1107, 0.25], ["P", "8f", 0.2143, 0.407, 0.2423], ["O", "8f", 0.1231, 0.08, 0.6462], ["O", "8f", 0.1483, 0.2556, 0.1827], ["O", "8f", 0.1527, 0.4928, 0.4584]], "relaxed_in": "r²SCAN+U (U = 3 eV on Cu)", "starting_structure": "a calculated one from the Materials Project"}, "ground_state": {"method": "r²SCAN+U", "program": "dft", "energy_above_hull_meV_per_atom": 10, "magnetic_order": "antiferromagnetic"}, "notes_on_the_results": {"notes": ["The anisotropy is not settled, since second variation couldn't be solved, and self-consistent runs alone aren't made for an order of so low a symmetry. The finest k-mesh has 75 points, with a smearing of 0.05 eV.", "The remaining notes are on the crystal's structure and ground state.", "The crystal lies 10 meV per atom above another structure of this formula, a measured one (COD 1007060) in space group C2/c too but with its atoms arranged differently."]}, "run_times": {"this_calculation": ["r²SCAN single point with force-theorem magnetic anisotropy, stopped by an error (18 atoms, 60 k-points, spin-polarised): 35 s on 16 vCPUs (AMD EPYC).", "r²SCAN single point (18 atoms, 60 k-points, spin-polarised): 58 s on 4 vCPUs (AMD EPYC).", "r²SCAN single point (18 atoms, 75 k-points, spin-polarised): 20 s on 16 vCPUs (AMD EPYC).", "pymatgen, Ewald sums of magnetic dipoles: 1 s on 4 vCPUs (AMD EPYC).", "Together these used 19 vCPU-minutes."]}}